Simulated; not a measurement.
{"formula": "Tl3PbCl5", "space_group": "P4_1", "property": "dielectric response", "method": {"name": "r²SCAN perturbation theory for the field, and r²SCAN+rVV10 finite displacements for the vibrations, at 0 K", "program": "dft", "known_error": "In our tests of r²SCAN on salts of Pb or Bi, without spin–orbit coupling, the static permittivity was typically 17% from the measured one and up to 68% (12 crystals), and no electronic permittivity under 10 was compared with a measurement."}, "notes": ["r²SCAN can greatly overstate the polar distortion of a salt of Pb or Bi, and the frequencies and the static permittivity may then be well off.", "The indices and the reflectance, at normal incidence, hold well below the gap and above the vibrations, and the polarisability is by Clausius and Mossotti's relation. A single permittivity is a mean over directions, and the single index and the reflectance follow from the mean electronic permittivity. The principal indices are listed lowest first, and the birefringence is their spread.", "Tensors have x along a and y in the plane of a and b, and a Born tensor is that of the atom at its site's listed position, with a row for each direction of the field. An element's sites are numbered in the structure's order.", "The listed frequencies are harmonic, at Γ and transverse, with each degenerate set given once. Stability away from Γ wasn't calculated.", "The static permittivity is for a cell that keeps its shape, so it leaves out any part from a piezoelectric strain.", "The remaining notes are on the crystal's structure and ground state.", "Without spin–orbit coupling, the gap in r²SCAN+rVV10 of a halide of Tl or Pb is typically about 10% too narrow.", "With spin–orbit coupling a gap in r²SCAN+rVV10 is usually too narrow, so it needn't be nearer the real one than the gap without."], "caution": "Some of these results are doubtful; see the notes after them.", "structure": {"cell": {"a": 8.372, "c": 14.654}, "sites": [["Tl", "4a", -0.0007, 0.1819, 0], ["Tl", "4a", 0.1245, 0.3194, 0.5804], ["Tl", "4a", 0.1835, 0.3679, 0.2694], ["Pb", "4a", 0.2975, 0.5025, 0.8446], ["Cl", "4a", 0.0154, 0.3348, 0.7988], ["Cl", "4a", 0.0385, 0.8055, 0.9018], ["Cl", "4a", 0.1762, 0.6515, 0.6716], ["Cl", "4a", 0.1914, 0.4846, 0.0526], ["Cl", "4a", 0.3664, 0.5182, 0.4555]], "relaxed_in": "r²SCAN+rVV10", "starting_structure": "a measured one from the Crystallography Open Database"}, "values": {"static_permittivity": 29.3, "electronic_permittivity": 4.59, "ionic_permittivity": 24.7, "refractive_index": 2.14, "principal_refractive_indices": [2.137, 2.137, 2.157], "birefringence": 0.02, "reflectance_below_the_gap": 0.132, "electronic_polarisability_Å3_per_formula_unit": 33.4, "static_permittivity_tensor": [[26.9, 0, 0], [0, 26.9, 0], [0, 0, 34.0]], "electronic_permittivity_tensor": [[4.57, 0, 0], [0, 4.57, 0], [0, 0, 4.65]], "born_charges_e": [{"site": "Tl1", "mean": 1.96, "tensor": [[2.21, 0.21, -0.2], [0.17, 1.67, -0.06], [-0.14, -0.07, 1.99]]}, {"site": "Tl2", "mean": 1.97, "tensor": [[1.91, -0.01, 0.2], [-0.08, 2.0, 0.3], [0.24, 0.32, 2.0]]}, {"site": "Tl3", "mean": 1.96, "tensor": [[2.22, -0.28, -0.08], [-0.19, 1.87, 0.05], [-0.06, 0.12, 1.8]]}, {"site": "Pb", "mean": 3.51, "tensor": [[3.26, 0.17, -0.04], [0.21, 3.52, -0.35], [0.03, -0.41, 3.75]]}, {"site": "Cl1", "mean": -1.86, "tensor": [[-2.11, -0.12, -0.14], [-0.19, -2.0, 0.03], [-0.09, 0.16, -1.49]]}, {"site": "Cl2", "mean": -1.89, "tensor": [[-1.8, -0.26, 0], [-0.21, -1.7, 0.07], [0.03, 0.05, -2.18]]}, {"site": "Cl3", "mean": -1.95, "tensor": [[-1.94, -0.01, 0.01], [0.01, -1.89, 0.13], [0.08, 0.14, -2.01]]}, {"site": "Cl4", "mean": -1.94, "tensor": [[-2.08, 0.11, 0.15], [0.16, -1.92, 0.19], [0.12, 0.15, -1.81]]}, {"site": "Cl5", "mean": -1.76, "tensor": [[-1.69, -0.33, -0.01], [-0.38, -1.54, -0.31], [0, -0.34, -2.06]]}], "infrared_active_frequencies_cm-1": [19, 22, 26, 28, 30, 33, 33, 36, 37, 37, 38, 40, 40, 44, 47, 48, 50, 54, 60, 61, 64, 65, 69, 71, 71, 79, 86, 91, 96, 98, 99, 110, 111, 115, 117, 119, 123, 126, 130, 134, 139, 143, 146, 149, 151, 158, 167, 173, 185, 188, 197, 198], "permittivity_that_each_adds": [0.36, 2.12, 1.37, 0.97, 1.17, 0.49, 0.25, 0.21, 0.05, 0.16, 0.08, 0.16, 0.05, 0.09, 0.03, 0.17, 0.07, 0.01, 4.76, 1.74, 0.12, 0.56, 1.42, 0.06, 0.81, 0.36, 1.91, 0.01, 2.29, 0.74, 0.06, 0.29, 0.17, 0.73, 0.02, 0.32, 0.01, 0.03, 0.02, 0.09, 0.03, 0.03, 0.1, 0.04, 0.01, 0.01, 0.04, 0.01, 0.03, 0.0, 0.02, 0.02], "other_optical_frequencies_cm-1": [16, 24, 28, 33, 35, 37, 39, 48, 53, 58, 63, 65, 75, 81, 91, 96, 111, 117, 122, 129, 135, 140, 147, 161, 167, 172, 195], "highest_polar_longitudinal_frequency_cm-1": 204}, "ground_state": {"method": "r²SCAN+rVV10", "program": "dft", "energy_above_hull_meV_per_atom": 5, "magnetic_order": "none"}, "notes_on_the_results": {"notes": ["Of the 24.7 that the ions add to the mean permittivity, 4.76 comes from the vibration at 60 cm⁻¹ (kinetic energy 52% Cl, 37% Tl and 12% Pb), 2.29 from that at 96 cm⁻¹ (91% Cl) and 2.12 from that at 22 cm⁻¹ (65% Tl, 21% Pb and 14% Cl). The lowest vibration that adds 0.1 or more is at 19 cm⁻¹ (52% Tl, 37% Pb and 11% Cl), and adds 0.36. The polar vibrations' mean frequency, weighted by what each adds and taken over inverse squares, is 41 cm⁻¹.", "The lowest optical vibration's kinetic energy is 64% Tl, 24% Pb and 12% Cl, and the highest one's 94% Cl.", "The lowest frequency is too near zero to tell whether the crystal would distort, since for such a vibration a real one under 20 cm⁻¹ can't be told from an imaginary one.", "The remaining notes are on the crystal's structure and ground state.", "Another structure of this formula, one from the Materials Project in space group P2_12_12_1, lies 5 meV per atom below the crystal.", "The ground state's band edges weren't searched for again with spin–orbit coupling, so its gap with that may be too wide."]}, "run_times": {"this_property": ["r²SCAN+rVV10 finite-difference Γ-point phonons with their ground state (36 atoms, 8 k-points): 7.6 min on 16 vCPUs (Intel Xeon).", "r²SCAN DFPT permittivity and Born charges with their ground state (36 atoms, 8 k-points, further k-points of its own for the field's response): 22 s on 16 vCPUs (AMD EPYC).", "Together these used 2.1 vCPU-hours."]}}